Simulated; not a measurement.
{"formula": "AlF3", "space_group": "R-3c", "property": "point defect", "of": {"defect": "interstitial Li"}, "method": {"name": "HSE06 supercell at one k-point, with the atoms relaxed from where r²SCAN left them after a search in PBEsol, and corrected for its size, with r²SCAN's changes of energy in a larger supercell of 152 atoms", "program": "VASP 6.6.1, with our DFT code for the band gap and the permittivities, and pydefect 0.10.1 for the correction", "known_error": "This sort of defect wasn't checked systematically, but donors' levels deeper than 0.1 eV were 0.3 eV from measured ones on average, and anion vacancies' 0.5 eV; those tests had no larger supercell and no relaxation in the hybrid."}, "notes": ["Charges from +1 to −1 were calculated, in a supercell of 64 atoms whose images lie 9.8 Å apart. There, at one mean-value k-point, away from Γ, VASP relaxed nine defect structures with PBEsol, and then, with r²SCAN, the best at each charge that the defect held. A relaxation stops, often at its first step in the second functional, once it is predicted to gain under 4 meV more in the first or 8 meV in the second, and that gain is counted. One that runs out of steps may have up to 50 meV left. The size correction (after Kumagai and Oba) uses a static permittivity of 4.7 to 4.9 by axis.", "Only the nearest neighbours are listed, so longer bonds may be left out.", "The remaining notes are on the crystal's structure and ground state.", "The gap of a halide in r²SCAN is typically 25 to 35% too narrow, by our tests."], "caution": "Some of these results are doubtful; see the notes after them.", "values": {"host_band_gap_eV": 10.52, "stable_charges": [1, 0], "further_charges_may_be_stable": true, "transition_levels": [{"charges": "+1/0", "above_valence_band_eV": null, "below_conduction_band_eV": null}]}, "structure": {"cell": {"a": 4.884, "c": 12.482}, "sites": [["Al", "6b", 0, 0, 0], ["F", "18e", 0.4136, 0, 0.25]], "relaxed_in": "r²SCAN", "starting_structure": "a measured one from the Crystallography Open Database"}, "ground_state": {"method": "r²SCAN", "program": "our DFT code", "energy_above_hull_meV_per_atom": 0, "magnetic_order": "none"}, "notes_on_the_results": {"notes": ["VASP then relaxed the perfect cell and three of the defect's structures in HSE06, on the same lattice. The perfect cell's atoms moved by up to 0.01 Å, which gained 0.01 eV, and the defect's structures were given the same moves beforehand. The valence-band top is the perfect cell's highest level, moved by r²SCAN's step from its k-point to the true top. The gap of 10.52 eV is HSE06's by our DFT code on r²SCAN's structure, plus the 0.01 eV by which relaxing widened it at the cell's k-point.", "With r²SCAN, VASP also relaxed the states that are stable or nearly so in a larger supercell, of 152 atoms whose images lie 12.5 Å apart, and corrected them likewise. That changed their energies by 0.00 eV at +1. HSE06 wasn't run in that cell, and its energies at those charges are given the same changes.", "As the Fermi level rises through the gap, the defect's charge goes from +1 to 0. (+1/0) isn't settled: at a charge of 0, the search for a trapped electron found only one that has at most a quarter of its orbital on any one atom, and whose depth this method can't give. Such a carrier can still be a small polaron that one atom shares with its neighbours. By r²SCAN or r²SCAN+rVV10, with the self-interaction taken out, most that we examined had over two thirds of their orbital on seven atoms. It isn't known whether the defect can turn negative.", "Counting from the valence-band top, the study from r²SCAN's energies, in HSE06's gap of 10.51 eV on r²SCAN's structure, has (+1/0) not settled.", "At a charge of +1, it has 6 F at 1.99 to 2.17 Å.", "In HSE06 some of the charge is in a band at a charge of 0 and −1, so those are left out.", "The defect's own relaxation in HSE06 gained 0.00 eV at +1.", "These further numbers aren't settled. A state at a charge of 0 isn't counted, since some of the charge is in a band. If it is counted, then by HSE06's own states, at +1, 0 and −1, (+1/0) lies 0.12 eV below the conduction-band bottom. The energy of an electron in a wide orbital depends on the cell. At its one k-point, the perfect crystal's lowest empty level lies 0.60 eV above the conduction-band bottom, and the electron gains up to 0.19 eV by exchange with itself.", "HSE06 often makes so wide a gap too narrow, by a few tenths of an eV or, in the widest, by over 2 eV, so levels may lie further from one edge or both than is given, and one just inside the true gap may be missed."]}, "run_times": {"this_property": ["Our DFT code, r²SCAN single point (8 atoms, 5×5×5 k-mesh): 4 s on 4 vCPUs (AMD EPYC).", "Our DFT code, HSE06 single point with band energies (8 atoms, 4×4×4 k-mesh, bands at 1 k-point): 8 s on 16 vCPUs (AMD EPYC).", "Our DFT code, r²SCAN single point with band energies (8 atoms, 6×6×6 k-mesh, bands at 4 k-points): 4 s on 4 vCPUs (AMD EPYC).", "Our DFT code, r²SCAN DFPT Γ-point phonons, permittivity and Born charges with their ground state (8 atoms, 5×5×5 k-mesh, 5×5×5 k-mesh for the density and further k-points of its own for the field's response): 8 s on 16 vCPUs (AMD EPYC).", "pydefect, finite-size charge corrections, 20 runs: 2 to 3 s each on 4 vCPUs, summing to 43 s.", "Its runs, timed or not, include those on the perfect crystal, and the semilocal search for the defect's structures."]}}